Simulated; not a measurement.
{"formula": "SbSBr", "space_group": "Pnma", "property": "spin–orbit splittings at the band edges", "method": {"name": "r²SCAN with spin–orbit coupling", "program": "dft", "known_error": "In our tests on 11 semiconductors with no atom heavier than tellurium, r²SCAN's split-off energies were typically 5% under the measured ones (in Carrier and Wei, arXiv:cond-mat/0403409), while its gaps are usually too narrow, and its spin splittings have had only one test against measurement (Sakano et al., arXiv:1205.3005)."}, "notes": ["The bands, and so the gap, were made self-consistent with spin–orbit coupling, with no atom moved.", "The crystal has an inversion, which with time reversal keeps every level twofold, so no band's spins are split.", "Coordinates of k are in the reciprocal axes of the conventional cell.", "The remaining notes are on the crystal's structure and ground state.", "The gap in r²SCAN+rVV10 is typically 20 to 30% too narrow, by our tests."], "structure": {"cell": {"a": 8.332, "b": 3.948, "c": 9.774}, "sites": [["Sb", "4c", 0.1199, 0.25, 0.1331], ["S", "4c", 0.339, 0.25, 0.4531], ["Br", "4c", 0.0129, 0.25, 0.6762]], "relaxed_in": "r²SCAN+rVV10", "starting_structure": "a measured one from the Crystallography Open Database"}, "values": {"r²SCAN_gap_without_the_coupling_eV": 1.99, "r²SCAN_gap_with_the_coupling_eV": 1.9, "valence_top_at": "near k = (0, 0.23, 0)", "conduction_bottom_at": "near k = (0.25, 0, 0.35)", "valence_spin_splitting_meV": 0, "valence_spin_splitting_coefficient_α_eV_Å": 0, "conduction_spin_splitting_meV": 0, "conduction_spin_splitting_coefficient_α_eV_Å": 0}, "measured": ["The measured band gap is 2.2 eV, an indirect gap, at an unstated temperature, taken here to be of the form with space group Pnma (quoted by Butler et al., arXiv:1412.6929, 2014).", "A measured gap includes the effects of vibrations and of spin–orbit coupling, which usually narrow it, and an optical one is lower again by the exciton's binding. Where the gap is indirect, a value that isn't said to be direct or indirect may be the lowest direct gap.", "Measured: band gap 2.2 eV.", "Measured: band gap 2.22 eV.", "Measured: band gap 2.2 eV (single crystal, photoconductivity spectrum)."], "ground_state": {"method": "r²SCAN+rVV10", "program": "dft", "energy_above_hull_meV_per_atom": 0, "magnetic_order": "none"}, "notes_on_the_results": {"notes": ["Without the coupling, neither edge is a threefold level that lies clear of the other bands, so no split-off energy is given."]}, "run_times": {"this_property": ["r²SCAN single point, 2 runs (12 atoms): 10 s (36 k-points) and 26 s (126 k-points) on 4 vCPUs (Intel Xeon).", "r²SCAN single point with band energies (12 atoms, 36 k-points, bands at 69 k-points): 9 s on 16 vCPUs (Intel Xeon).", "r²SCAN single point with band energies, 2 runs (12 atoms, 36 k-points): 14 s (bands at 7 k-points) and 26 s (bands at 33 k-points) on 4 vCPUs (Intel Xeon).", "r²SCAN+SOC single point with band energies (12 atoms, 36 k-points, with a search for the band edges over many further k-points): 11 s on 16 vCPUs (Intel Xeon).", "Together these used 10 vCPU-minutes."]}}